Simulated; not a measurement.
{"formula": "CdZnTe2", "space_group": "P3m1", "property": "point defect", "of": {"defect": "Li on Cd's site"}, "method": {"name": "HSE06 supercell at one k-point, with the atoms held where r²SCAN+rVV10 left them after a search in PBEsol, and corrected for its size", "program": "VASP 6.6.1, with our DFT code for the band gap and the permittivities, and pydefect 0.10.1 for the correction"}, "notes": ["Charges from +1 to −1 were calculated, in a supercell of 48 atoms whose images lie 11.5 Å apart. There, at one mean-value k-point, away from Γ, VASP relaxed eight defect structures with PBEsol, and then, with r²SCAN+rVV10, the best at each charge that the defect held. A relaxation stops, often at its first step in the second functional, once it is predicted to gain under 4 meV more in the first or 8 meV in the second, and that gain is counted. One that runs out of steps may have up to 50 meV left. The size correction (after Kumagai and Oba) uses a static permittivity of 10.1 to 10.5 by axis.", "Only the nearest neighbours are listed, so longer bonds may be left out.", "A shallow level's depth isn't the hybrid's own, since the model takes its mass and permittivity from the study in r²SCAN.", "The remaining notes are on the crystal's structure and ground state.", "The gap in r²SCAN+rVV10 is typically 20 to 30% too narrow, by our tests.", "With spin–orbit coupling a gap in r²SCAN+rVV10 is usually too narrow, so it needn't be nearer the real one than the gap without."], "caution": "Some of these results are doubtful; see the notes after them.", "structure": {"cell": {"a": 4.434, "c": 7.355}, "sites": [["Cd", "1a", 0, 0, 0], ["Zn", "1b", "1/3", "2/3", 0.4924], ["Te", "1a", 0, 0, 0.3819], ["Te", "1b", "1/3", "2/3", 0.8508]], "relaxed_in": "r²SCAN+rVV10", "starting_structure": "a calculated one from the Alexandria database"}, "values": {"host_band_gap_eV": 1.69, "stable_charges": [0, -1], "transition_levels": [{"charges": "0/-1", "above_valence_band_eV": 0.08, "below_conduction_band_eV": 1.61, "kind": "shallow acceptor"}]}, "ground_state": {"method": "r²SCAN+rVV10", "program": "our DFT code", "energy_above_hull_meV_per_atom": 25, "magnetic_order": "none"}, "notes_on_the_results": {"notes": ["VASP then ran HSE06 on two of the defect's structures and on the perfect cell, with the atoms held. Those are the states that were stable in r²SCAN or might become so, and the hybrid hasn't tested any other charge. The valence-band top is the perfect cell's highest level, moved by r²SCAN's step from its k-point to the true top, and the gap of 1.7 eV is HSE06's by our DFT code. These values leave out spin–orbit coupling, which narrows the ground state's gap by 0.27 eV.", "As the Fermi level rises through the gap, the defect's charge goes from 0 to −1. (0/−1) is shallow: no deeper state of its hole was found, and a hydrogen-like model with a calculated band mass of 0.61 free-electron masses binds it by roughly 0.08 eV. No positive state was found to be stable in the gap.", "Counting from the valence-band top, the study from r²SCAN+rVV10's energies, in the same gap, has (0/−1) shallow, about 0.08 eV from the valence-band top by a hydrogen-like model.", "At a charge of −1, it has 4 Te at 2.66 to 2.72 Å, where Cd had 4 Te at 2.79 Å.", "In HSE06 some of the charge is in a band at a charge of 0, so that state is left out.", "These further numbers aren't settled. A state at a charge of 0 isn't counted, since some of the charge is in a band. If it is counted, then by HSE06's own states, at 0 and −1, (0/−1) lies 0.07 eV above the valence-band top. The energy of so spread a hole depends on the cell. At its one k-point, the perfect crystal's highest filled level lies 0.21 eV below the valence-band top, and the hole gains up to 0.09 eV by exchange with itself.", "The remaining notes are on the crystal's structure and ground state.", "Another structure of this formula, one from the Materials Project in space group I-42d, lies 22 meV per atom below the crystal."], "on_the_method": {"known_error": "Only two deep acceptors' levels were checked, which were 0.06 and 0.13 eV deeper than measured."}}, "run_times": {"this_property": ["Our DFT code, r²SCAN single point, 2 runs (4 atoms): 3 s (75 k-points) and 6 s (375 k-points) on 4 vCPUs (AMD EPYC).", "Our DFT code, r²SCAN single point with band energies, 2 runs (4 atoms, 75 k-points): 4 s (bands at 7 k-points) and 7 s (bands at 68 k-points) on 4 vCPUs (AMD EPYC).", "Our DFT code, HSE06 single point (4 atoms, 144 k-points): 20 s on 16 vCPUs (AMD EPYC).", "Our DFT code, r²SCAN single point with band energies (4 atoms, 196 k-points, bands at 4 k-points): 6 s on 4 vCPUs (AMD EPYC).", "Our DFT code, r²SCAN DFPT Γ-point phonons, permittivity and Born charges with their ground state (4 atoms, 240 k-points, 756-point k-mesh for the density and further k-points of its own for the field's response): 38 s on 16 vCPUs (AMD EPYC).", "pydefect, finite-size charge corrections, 8 runs: 2 to 3 s each on 4 vCPUs (AMD EPYC), summing to 19 s.", "Its runs, timed or not, include those on the perfect crystal, and the semilocal search for the defect's structures."]}}